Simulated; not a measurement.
{"formula": "Sc2Rh5Sn", "space_group": "Pbam", "property": "plasma frequency and Fermi velocity", "method": {"name": "r²SCAN", "program": "The DFT code and BoltzTraP2 26.3.1", "known_error": "In our tests on 28 metals, its plasma frequencies missed the measured ones by 13% in the median and were mostly too high, most of all in the magnets Fe and FeSn, at 1.7 and 2.6 times the measured."}, "notes": ["BoltzTraP2 interpolated the bands from 972 irreducible k-points. The sums over the Fermi surface are at 300 K, without spin–orbit coupling. The plasma frequency is Drude's, unscreened. All electrons are taken to have one mean free path λ, which isn't calculated. Correlations that make electrons heavier are left out."], "structure": {"cell": {"a": 5.506, "b": 10.938, "c": 4.139}, "sites": [["Sc", "4g", 0.1858, 0.1401, 0], ["Rh", "2b", 0, 0, 0.5], ["Rh", "4g", 0.2018, 0.3845, 0], ["Rh", "4h", 0.059, 0.7522, 0.5], ["Sn", "2d", 0, 0.5, 0.5]], "relaxed_in": "r²SCAN", "starting_structure": "a calculated one from the Alexandria database"}, "values": {"plasma_frequency_eV": 3.05, "rms_fermi_velocity_1e5_m_per_s": 2.75, "resistivity_times_mean_free_path_1e-16_ohm_m2": 16.4, "lowest_plasma_frequency_eV": 2.84, "highest_plasma_frequency_eV": 3.15, "resistivity_times_mean_free_path_along_best_axis_1e-16_ohm_m2": 15.0, "resistivity_times_mean_free_path_along_worst_axis_1e-16_ohm_m2": 19.2}, "ground_state": {"method": "r²SCAN", "program": "dft", "energy_above_hull_meV_per_atom": 0, "magnetic_order": "none"}, "notes_on_the_results": {"notes": ["The plasma frequency is 3.15 eV along c, 3.14 along a and 2.84 along b, with a root mean square of 3.05. On their own k-mesh, these sums have 0.73 states per eV and atom at the Fermi level.", "The resistivity times λ is 15.0 × 10⁻¹⁶ Ω m² along c, 15.7 along a and 19.2 along b, with a harmonic mean of 16.4."]}, "run_times": {"this_property": ["r²SCAN single point with band energies, 8 runs (16 atoms, 180 k-points): from 16 s (bands at 64 k-points) to 44 s (bands at 320 k-points) on 16 vCPUs (AMD EPYC), summing to 4.3 min.", "BoltzTraP2, band interpolation and Boltzmann transport, 4 runs (16 atoms, 10 bands): from 4 s (64 irreducible k-points) to 9 s (972 irreducible k-points) on 4 vCPUs (AMD EPYC), summing to 21 s.", "Together these used 70 vCPU-minutes."]}}